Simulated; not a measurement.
{"formula": "Sc3GaN", "space_group": "Cmcm", "property": "plasma frequency and Fermi velocity", "method": {"name": "r²SCAN", "program": "The DFT code and BoltzTraP2 26.3.1", "known_error": "In our tests on 28 metals, its plasma frequencies missed the measured ones by 13% in the median and were mostly too high, most of all in the magnets Fe and FeSn, at 1.7 and 2.6 times the measured."}, "notes": ["BoltzTraP2 interpolated the bands from 296 irreducible k-points. The sums over the Fermi surface are at 300 K, without spin–orbit coupling. The plasma frequency is Drude's, unscreened. All electrons are taken to have one mean free path λ, which isn't calculated. Correlations that make electrons heavier are left out.", "These are the figures of the magnetic order that is given, and can change much with that order."], "caution": "Some of these results are doubtful; see the notes after them.", "values": {"plasma_frequency_eV": 2.47, "rms_fermi_velocity_1e5_m_per_s": 2.91, "resistivity_times_mean_free_path_1e-16_ohm_m2": 31.2, "lowest_plasma_frequency_eV": 0.71, "highest_plasma_frequency_eV": 4.08, "resistivity_times_mean_free_path_along_best_axis_1e-16_ohm_m2": 13.1, "resistivity_times_mean_free_path_along_worst_axis_1e-16_ohm_m2": 168}, "structure": {"cell": {"a": 3.313, "b": 11.6, "c": 8.815}, "sites": [["Sc", "4c", 0, 0.0427, 0.25], ["Sc", "8f", 0, 0.3752, 0.0438], ["Ga", "4c", 0, 0.7449, 0.25], ["N", "4a", 0, 0, 0]], "relaxed_in": "r²SCAN", "starting_structure": "a calculated one from the Alexandria database"}, "ground_state": {"method": "r²SCAN", "program": "dft", "energy_above_hull_meV_per_atom": 87, "magnetic_order": "antiferromagnetic"}, "notes_on_the_results": {"notes": ["The plasma frequency is 4.08 eV along a, 1.10 along c and 0.71 along b, with a root mean square of 2.47. On their own k-mesh, these sums have 0.47 states per eV and atom at the Fermi level.", "The resistivity times λ is 13.1 × 10⁻¹⁶ Ω m² along a, 74.1 along c and 168 along b, with a harmonic mean of 31.2.", "Its free electrons move almost only along one direction. Such a metal often opens a gap by a Peierls distortion, which needs a larger cell or less symmetry than the relaxation allows.", "The remaining notes are on the crystal's structure and ground state.", "The crystal lies 87 meV per atom above another structure of this formula, one built by analogy with a form of Sc₃InN, in space group Pm-3m.", "Only some starts reach its moments, and DFT often gives such a metal moments that the real one lacks, so this one's may not be real."]}, "run_times": {"this_property": ["r²SCAN single point with band energies, 5 runs (20 atoms, 240 k-points, spin-polarised): from 35 s (bands at 50 k-points) to 78 s (bands at 320 k-points) on 16 vCPUs (AMD EPYC), summing to 5.0 min.", "BoltzTraP2, band interpolation and Boltzmann transport, 3 runs (20 atoms, 24 bands): from 6 s (50 irreducible k-points) to 8 s (296 irreducible k-points) on 4 vCPUs (AMD EPYC), summing to 21 s.", "Together these used 82 vCPU-minutes."]}}